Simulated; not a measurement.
{"formula": "Ca5Ir", "space_group": "Pnma", "property": "vacancy", "of": {"defect": "Ir vacancy", "charge": 0}, "method": {"name": "r²SCAN supercell, relaxed in a fixed cell", "program": "dft", "known_error": "In 25 pure metals the vacancy's energy was 0.3 eV from the measured one on average and up to 1.1 eV off; no alloy or metallic compound was checked, and of magnetic compounds only two oxides, whose O vacancies were 0.3 and 0.9 eV too high."}, "notes": ["It is in a supercell of 48 atoms that repeats every 10.2 Å.", "In the compound the chemical potential of Ir is at most its element's, and wherever it is lower, the vacancy costs less by as much.", "The values leave out spin–orbit coupling."], "values": {"formation_energy_with_its_atom_put_in_its_element_eV": 1.68, "the_same_with_no_atom_moved_eV": 2.04, "element_as": "fcc Ir (space group Fm-3m)", "change_of_net_moment_muB": 0.0}, "structure": {"cell": {"a": 7.621, "b": 15.756, "c": 6.798}, "sites": [["Ca", "4c", 0.091, 0.25, 0.1561], ["Ca", "8d", 0.034, 0.6463, 0.3215], ["Ca", "8d", 0.1943, 0.5667, 0.8586], ["Ir", "4c", 0.2602, 0.25, 0.5341]], "relaxed_in": "r²SCAN", "starting_structure": "a calculated one from the Materials Project"}, "ground_state": {"method": "r²SCAN", "program": "dft", "energy_above_hull_meV_per_atom": 0, "magnetic_order": "none"}, "notes_on_the_results": {"notes": ["Relaxing moves the nearest atoms: 8 Ca by up to 0.28 Å outwards.", "A learned potential (PET-OMat) gave DFT its first guess, and found no other low minimum by pushing the atoms around this vacancy."]}, "run_times": {"this_property": ["The learned potential PET-OMat, relaxations of a supercell with a vacancy (47 atoms, 1 defect position): 29 s on 16 vCPUs (AMD EPYC).", "r²SCAN relaxation in a fixed cell, 2 runs (16 k-points, 4 steps): 89 s (47 atoms) and 2.0 min (48 atoms) on 16 vCPUs (Intel Xeon).", "r²SCAN single point, 5 runs: from 44 s (24 atoms, 192 k-points) to 8.0 min (47 atoms, 16 k-points, spin-polarised) on 16 vCPUs (Intel Xeon), summing to 20 min.", "r²SCAN single point (24 atoms, 32 k-points): 66 s on 4 vCPUs (Intel Xeon).", "Together these used 6.4 vCPU-hours.", "Its runs, timed or not, include those on the perfect crystal, but not any shared ones behind its element's energy."]}}